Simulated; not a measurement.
{"reaction": "AuMe3(vtms) → AuMe3 + SiMe3(vinyl)", "what": "Loss of vtms from trimethyl(vinyltrimethylsilane)gold as a neutral molecule, in the gas", "ligands": {"Me": "methyl", "vtms": "vinyltrimethylsilane"}, "about": "Each species is calculated as one uncharged molecule in vacuum, in its lowest form found, whatever its form in a real solid, liquid or vapour. Molecules are chosen to fill series, and some have never been made.", "series": ["Loss of L from AuMe3L as a neutral molecule, in the gas"], "method": {"program": "The DFT code, in Gaussian basis sets, with all electrons and scalar relativity (X2C).", "structures": "Shapes, conformers and spins were searched with the learned potential OrbMol-v2. The lowest few of each spin were then relaxed in PBE0-D3(BJ), which also gave the harmonic vibrations. That used x2c-TZVPPall on C and H, and the energies' basis on other atoms.", "energies": "Single points on those structures, each with a search for lower electronic states, in x2c-TZVPPall (quadruple zeta from K on) with added diffuse functions, and with no counterpoise correction. Open shells are unrestricted, and so is a singlet where that lowers it. Each species has the spin that is lowest in ωB97M-V, which is the main method. ωB97M(2) is a double hybrid. Its second-order term can fail badly for a partly filled d shell, above all in the first row.", "CCSD(T)": "On restricted Hartree–Fock orbitals, in x2c-TZVPPall, plus MP2's change on going to x2c-QZVPPall with added diffuse functions. Hf to Hg instead have cc-pwCVTZ-PP and cc-pwCVQZ-PP, with core potentials. The valence is correlated, with any shells just under it, and the rest is frozen. It isn't extrapolated to a complete basis.", "thermal_terms": "An ideal gas at 1 bar, of rigid rotors with PBE0-D3(BJ)'s unscaled harmonic vibrations. The entropy of modes under about 100 cm⁻¹ is damped by Grimme's formula. Only one conformer counts, so entropies and free energies of floppy molecules are rough. All the methods share these terms, and the spin–orbit shift.", "charges_and_bond_orders": "Intrinsic charges and spin populations come from the DFT code's own form of intrinsic atomic orbitals, and bond orders are Wiberg–Mayer indices in similar orbitals.", "spin_orbit_coupling": "Its shift is that of self-consistent two-component PBE0, in a triple-zeta basis with spin–orbit core potentials on heavy atoms. A light degenerate radical has its first-order lowering instead, and a free F, Cl or Br atom has its hydride's shift plus that lowering (an atom's from the DFT code's built-in PBE atom)."}, "check_against_measurements": "On 25 measured binding enthalpies of neutral ligands (mostly CO on transition metals, and amines and ethers on group 13), ωB97M-V is off by a mean of 13 kJ/mol (12%), and misses the marks that were set beforehand. Its changes between like molecules are 52% off, and 23 of the 27 clear ones have the right sign. The other methods' mean errors are PBE0-D3(BJ) 14% (a miss), r²SCAN-D4 17% (a miss), ωB97M(2) 27% (a miss), CCSD(T) 9.9% on 18. CCSD(T)'s leaves out 2 cases with a free Cu atom or opposed spins, withheld by a rule made after this check showed that such values can be far off.", "check_of_the_search": "Of 139 random reactions that were searched again, with 2.5 times the effort and other random starts, 0 of 263 species and 2 of 32 saddles came out over 4 kJ/mol lower. The largest fall in a barrier was 41 kJ/mol (13%). The reaction enthalpies moved by a mean of 0.1 kJ/mol (0.04%). That leaves out 1 whose repeat hadn't ended.", "products_less_reactants": {"enthalpy_at_298_K_kJ_per_mol": {"ωB97M-V": 89.9, "PBE0-D3(BJ)": 88.6, "r²SCAN-D4": 88.4, "ωB97M(2)": 97.2, "CCSD(T)": 86.0}, "agreement": "The 5 values agree on its sign. They span 11 kJ/mol, or 12% of ωB97M-V's.", "its_parts_kJ_per_mol": {"ωB97M-V electronic energy": 102.3, "spin–orbit shift": -1.2, "PBE0-D3(BJ) zero-point energy": -14.3, "heating to 298 K": 3.1}, "PBE0-D3(BJ)_entropy_at_298_K_J_per_mol_K": 203, "ωB97M-V_Gibbs_energy_at_1_bar_kJ_per_mol": {"298 K": 29, "500 K": -11, "700 K": -51}, "D3(BJ)_dispersion's_part_of_PBE0's_value_kJ_per_mol": 26.9}, "the_broken_bond_in_PBE0-D3(BJ)": {"ligand": "vtms", "binds": "by 2 of its 2 possible donor atoms", "distances_Å": {"Au–C": [2.31, 2.331]}, "sum_of_those_bonds'_orders": 0.42, "ligand's_intrinsic_charge_e": 0.0, "ligand's_Bader_charge_e": 0.13, "electronic_energy_to_part_the_unrelaxed_fragments_kJ_per_mol": 135, "their_relaxation_afterwards_kJ_per_mol": {"the rest": -22, "the ligand": -12}}, "ceilings_on_the_rate": {"method": "A rough ceiling, as no path was searched: the equilibrium constant, times the rate at which the two products would rejoin if every collision of hard spheres 5 Å across did so, and at most kT/h. A barrier to rejoining, a change of spin or the need to line up makes the real rate lower, perhaps by powers of ten. It's the forward rate alone, in the high-pressure limit, so a small molecule at a reactor's pressure can be far slower, and a surface far faster. The rates aren't checked against measurements, and an error of 10 kJ/mol changes one 8-fold at 300 °C. The methods share their entropies, whose error can be tenfold too, and isn't in the spread.", "200 °C": {"log10_of_the_rate_per_s": {"ωB97M-V": 10.3, "PBE0-D3(BJ)": 10.5, "r²SCAN-D4": 10.5, "ωB97M(2)": 9.5, "CCSD(T)": 10.8}, "spread_across_methods_in_powers_of_ten": 1.2, "in_ωB97M-V": {"set_by": "the products' parting", "ΔH_kJ_per_mol": 88, "log10_of_the_prefactor_of_exp(−ΔH/RT)_per_s": 20.1}}, "300 °C": {"log10_of_the_rate_per_s": {"ωB97M-V": 12.0, "PBE0-D3(BJ)": 12.1, "r²SCAN-D4": 12.1, "ωB97M(2)": 11.3, "CCSD(T)": 12.3}, "spread_across_methods_in_powers_of_ten": 1.0, "in_ωB97M-V": {"set_by": "the products' parting", "ΔH_kJ_per_mol": 87, "log10_of_the_prefactor_of_exp(−ΔH/RT)_per_s": 19.9}}, "400 °C": {"log10_of_the_rate_per_s": {"ωB97M-V": 13.1, "PBE0-D3(BJ)": 13.1, "r²SCAN-D4": 13.1, "ωB97M(2)": 12.6, "CCSD(T)": 13.1}, "spread_across_methods_in_powers_of_ten": 0.6, "at the cap that kT/h sets": ["PBE0-D3(BJ)", "r²SCAN-D4", "CCSD(T)"], "in_ωB97M-V": {"set_by": "the products' parting", "ΔH_kJ_per_mol": 86, "log10_of_the_prefactor_of_exp(−ΔH/RT)_per_s": 19.8}}}, "species": [{"species": "AuMe3(vtms)", "name": "trimethyl(vinyltrimethylsilane)gold", "formula": "C8H21AuSi", "spin": "singlet", "spins_tried": ["singlet", "triplet"], "starts_relaxed": {"by the learned potential": 54, "by DFT, until clearly higher": 4}, "in_PBE0-D3(BJ)": {"bonds_to_the_centre": [{"ligand": "Me", "count": 2, "distances_Å": {"Au–C": 2.124}, "bond_order": 0.47, "relaxed_force_constant_N_per_m": 194, "ligand's_intrinsic_charge_e": -0.4}, {"ligand": "Me", "count": 1, "distances_Å": {"Au–C": 2.047}, "bond_order": 0.69, "relaxed_force_constant_N_per_m": 246, "ligand's_intrinsic_charge_e": -0.21}, {"ligand": "vtms", "count": 1, "binds": "by 2 of its 2 possible donor atoms", "distances_Å": {"Au–C": [2.31, 2.331]}, "sum_of_those_bonds'_orders": 0.42, "ligand's_intrinsic_charge_e": 0.0}], "angles_degrees": {"C–Au–C": [84, 85, 169], "C–Au–vtms": [93, 97, 178]}, "centre's_charge_e": {"intrinsic": 1.01, "Bader": 0.42}, "dipole_moment_D": 2.35, "highest_filled_level_eV": -6.45, "orbital_gap_eV": 5.69, "zero_point_energy_kJ_per_mol": 698.7, "entropy_at_298_K_J_per_mol_K": 565, "strongest_harmonic_infrared_bands_[cm⁻¹,km/mol]": [[857, 76], [870, 179], [1274, 74], [3042, 96], [3148, 72]], "atoms_Å": "Au 0.000 0.000 0.000; C 0.369 -1.381 -1.571; H 0.182 -0.911 -2.539; H -0.288 -2.244 -1.476; H 1.403 -1.733 -1.559; C -1.344 -1.396 0.660; H -1.807 -1.086 1.593; H -0.814 -2.337 0.798; H -2.101 -1.526 -0.113; C -0.595 1.088 1.720; H -0.161 2.080 1.832; H -0.308 0.485 2.584; H -1.682 1.186 1.726; C 1.835 0.944 -1.039; C 1.140 1.977 -0.473; Si -0.006 3.110 -1.454; C -0.475 2.259 -3.051; C 0.981 4.664 -1.807; C -1.537 3.548 -0.481; H 2.673 0.473 -0.534; H 1.714 0.686 -2.082; H 1.463 2.303 0.511; H -1.019 1.332 -2.861; H -1.122 2.911 -3.642; H 0.398 2.021 -3.662; H 1.882 4.438 -2.381; H 1.288 5.155 -0.880; H 0.384 5.377 -2.380; H -2.137 4.272 -1.040; H -2.151 2.667 -0.293; H -1.289 3.993 0.484"}}, {"species": "AuMe3", "name": "trimethylgold", "formula": "C3H9Au", "spin": "singlet", "spins_tried": ["singlet", "triplet"], "starts_relaxed": {"by the learned potential": 22, "by DFT, until clearly higher": 2}, "in_PBE0-D3(BJ)": {"bonds_to_the_centre": [{"ligand": "Me", "count": 2, "distances_Å": {"Au–C": 2.084}, "bond_order": 0.49, "relaxed_force_constant_N_per_m": 219, "ligand's_intrinsic_charge_e": -0.46}, {"ligand": "Me", "count": 1, "distances_Å": {"Au–C": 2.013}, "bond_order": 0.89, "relaxed_force_constant_N_per_m": 255, "ligand's_intrinsic_charge_e": 0.02}], "angles_degrees": {"C–Au–C": [90, 94, 176]}, "centre's_charge_e": {"intrinsic": 0.9, "Bader": 0.42}, "dipole_moment_D": 0.74, "highest_filled_level_eV": -6.49, "orbital_gap_eV": 3.96, "zero_point_energy_kJ_per_mol": 282.2, "entropy_at_298_K_J_per_mol_K": 374, "strongest_harmonic_infrared_bands_[cm⁻¹,km/mol]": [[505, 136], [3008, 46], [3087, 36], [3092, 36], [3118, 40]], "atoms_Å": "Au 0.000 0.000 0.000; C -0.907 1.196 1.446; H -0.396 1.160 2.411; H -0.978 2.241 1.136; H -1.928 0.822 1.597; C 1.737 0.982 0.265; H 1.510 2.037 0.142; H 2.047 0.755 1.282; H 2.440 0.614 -0.476; C 0.785 -1.257 -1.460; H 1.640 -1.835 -1.098; H 1.098 -0.709 -2.353; H 0.007 -1.970 -1.762"}}, {"species": "SiMe3(vinyl)", "name": "vinyltrimethylsilane", "formula": "C5H12Si", "smiles": "C=C[Si](C)(C)C", "spin": "singlet"}], "run_times": ["search over shapes, conformers and spins, with the learned potential OrbMol-v2, 3 runs (13 to 31 atoms): 47 to 236 s each on 4 vCPUs (AMD EPYC, Intel Xeon).", "PBE0-D3(BJ) relaxations and vibrations, in the DFT code (31 atoms): 515 s on 16 vCPUs (AMD EPYC).", "single points in four functionals, with PBE0's charges and bond orders, in the DFT code (31 atoms): 231 s on 16 vCPUs (AMD EPYC).", "PBE0-D3(BJ) relaxations and vibrations, in the DFT code, 2 runs (13 to 18 atoms): 46 to 143 s each on 8 vCPUs (AMD EPYC).", "single points in four functionals, with PBE0's charges and bond orders, in the DFT code, 2 runs (13 to 18 atoms): 44 to 111 s each on 8 vCPUs (AMD EPYC).", "PBE0 single points without and with spin–orbit coupling, in the DFT code (31 atoms): 56 s on 8 vCPUs (AMD EPYC).", "CCSD(T) in a triple-zeta basis, and MP2 in a quadruple-zeta one, in the DFT code (31 atoms): 65 s on one H200.", "PBE0 single points without and with spin–orbit coupling, in the DFT code, 2 runs (13 to 18 atoms): 8 to 10 s each on 4 vCPUs (AMD EPYC).", "CCSD(T) in a triple-zeta basis, and MP2 in a quadruple-zeta one, in the DFT code, 2 runs (13 to 18 atoms): 94 to 98 s each on 16 vCPUs (AMD EPYC).", "PBE0-D3(BJ) single points of the two unrelaxed fragments, in the DFT code (13 atoms): 16 s on 8 vCPUs (AMD EPYC)."]}